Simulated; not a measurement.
{"material": "amorphous Ta₀.₇Mg₀.₃O₂.₀₅ on monolayer WSe₂", "family": "amorphous insulators on monolayer channels", "design": {"channel": "WSe2", "host": "Ta", "guest": "Mg", "share": 0.3, "nitrogen": 0}, "what": "one cell of amorphous Ta₀.₇Mg₀.₃O₂.₀₅", "formula": "Mg10Ta24O70", "method": "Quenched from the melt with the learned potential PET-MAD, which also gave the vibrations, and relaxed with its cell in r²SCAN (our DFT code). The gap with vibrations is from one snapshot, so its difference from the gap at rest is noisy. A gap is at Γ. It passes over one filled level for every 20 anions, and up to as many empty ones that are spread over fewer than ten atoms. The optical permittivity is from r²SCAN in VASP.", "check_against_measurements": {"summary": "This method failed its check, against 20 barriers for holes by photoemission on MoS₂ and WS₂ of one or more layers. A change of insulator was 1.31 eV off (root mean square), where 0.5 was allowed and predicting no change gives 1.28. The values were 1.0 eV off, and the worst, one each of TiO₂ and ZnO, 2.5 eV. Three changes of channel on silica were 0.95 eV off, against 0.57. Six conduction edges by internal photoemission were from 0.4 eV too low to 1.4 eV too high. These figures are from before hydrogen was tethered to the anions in the melt. The channel's gap, which the barrier for electrons subtracts, is unchecked, as are the density, the permittivity and the bonds.", "properties": {}}, "caveats": ["By our own rule, a cell is partly crystallised if its cations' strongest Bragg peak is over half a perfect crystal's. Glassy ones have 0.15 to 0.4 of it, and some lie between.", "The hybrid's gaps of these glasses can miss those of real films by about 2 eV either way. Silica's is 9.9 eV against a measured 8.9 (Afanas'ev and Stesmans, 2000)."], "quench_ps": 14.1, "partly_crystallised": false, "density_g_cm3": 6.399, "optical_permittivity_zz": 3.643, "gap_ev": {"r2scan": 4.303, "hse06": 5.396, "dielectric_dependent_pbe0": 6.399, "dielectric_dependent_pbe0_with_vibrations": 5.9}, "cations": {"Mg": {"anions_around": 4.6, "median_bond_angstrom": 2.014}, "Ta": {"anions_around": 5.375, "median_bond_angstrom": 1.944}}, "largest_force_left_ev_angstrom": 0.047, "structure_from_learned_potential": {"lattice_angstrom": [[11.389, 0.0, 0.0], [0.0, 11.389, 0.0], [0.0, 0.0, 11.389]], "sites_fractional": [["Mg", 0.1792, 0.3459, 0.6525], ["O", 0.6032, 0.5677, 0.8322], ["O", 0.5234, 0.3057, 0.2102], ["Mg", 0.4843, 0.2278, 0.0639], ["O", 0.1928, 0.1849, 0.5673], ["O", 0.7249, 0.5021, 0.6106], ["O", 0.7475, 0.9499, 0.0235], ["O", 0.0439, 0.7944, 0.1444], ["O", 0.3142, 0.9507, 0.5771], ["O", 0.5249, 0.6775, 0.6558], ["O", 0.8516, 0.6077, 0.2814], ["O", 0.8336, 0.4036, 0.0145], ["O", 0.4456, 0.7933, 0.4324], ["O", 0.663, 0.817, 0.8202], ["Ta", 0.9102, 0.1923, 0.2473], ["Mg", 0.0154, 0.2957, 0.8524], ["O", 0.1595, 0.2284, 0.9344], ["O", 0.8675, 0.6847, 0.5441], ["Mg", 0.7867, 0.8053, 0.9421], ["Ta", 0.1529, 0.5277, 0.1974], ["O", 0.0088, 0.3132, 0.6776], ["Mg", 0.9222, 0.0258, 0.0127], ["Ta", 0.0711, 0.5952, 0.7591], ["O", 0.5727, 0.3488, 0.7164], ["O", 0.1029, 0.5898, 0.3506], ["O", 0.1744, 0.3785, 0.2594], ["O", 0.7923, 0.6597, 0.0286], ["Ta", 0.0849, 0.8156, 0.9934], ["O", 0.8991, 0.1701, 0.9141], ["O", 0.0531, 0.9664, 0.5565], ["O", 0.9335, 0.4704, 0.4903], ["O", 0.3088, 0.1864, 0.3481], ["Ta", 0.1829, 0.0356, 0.6215], ["Ta", 0.5817, 0.5112, 0.6775], ["O", 0.695, 0.4718, 0.1843], ["Ta", 0.3637, 0.7662, 0.0915], ["O", 0.4571, 0.0103, 0.361], ["O", 0.5642, 0.8953, 0.5838], ["Ta", 0.41, 0.8134, 0.6047], ["Mg", 0.0292, 0.9091, 0.2751], ["O", 0.4344, 0.489, 0.5852], ["Mg", 0.6751, 0.9521, 0.7045], ["Ta", 0.8727, 0.3966, 0.6309], ["Ta", 0.6781, 0.0415, 0.137], ["Ta", 0.9459, 0.6218, 0.409], ["O", 0.9451, 0.8688, 0.9241], ["Ta", 0.2949, 0.4359, 0.898], ["O", 0.0072, 0.1961, 0.3727], ["O", 0.3569, 0.5873, 0.3714], ["Ta", 0.5843, 0.9244, 0.4145], ["Ta", 0.2285, 0.0838, 0.9421], ["Ta", 0.9474, 0.8285, 0.5801], ["Ta", 0.8313, 0.5375, 0.1193], ["O", 0.4945, 0.7628, 0.9877], ["O", 0.0011, 0.2594, 0.1355], ["O", 0.1317, 0.4429, 0.8332], ["O", 0.7759, 0.2721, 0.5743], ["O", 0.1831, 0.9884, 0.2945], ["O", 0.6878, 0.982, 0.2883], ["O", 0.6434, 0.7726, 0.3607], ["O", 0.6623, 0.0638, 0.495], ["O", 0.6074, 0.2327, 0.9251], ["O", 0.7576, 0.1834, 0.1044], ["O", 0.9262, 0.5353, 0.7381], ["O", 0.3625, 0.5756, 0.8636], ["O", 0.3862, 0.1035, 0.8749], ["O", 0.323, 0.3273, 0.7564], ["Ta", 0.6273, 0.1957, 0.5799], ["O", 0.6216, 0.1185, 0.7318], ["O", 0.9181, 0.031, 0.2], ["O", 0.3725, 0.892, 0.1868], ["O", 0.0471, 0.7513, 0.6893], ["O", 0.2287, 0.4395, 0.0536], ["O", 0.7733, 0.2804, 0.3116], ["O", 0.9864, 0.7987, 0.4084], ["O", 0.8287, 0.9111, 0.6439], ["O", 0.4144, 0.8311, 0.7711], ["O", 0.2516, 0.6547, 0.1444], ["O", 0.2898, 0.1363, 0.1049], ["O", 0.2579, 0.8406, 0.9808], ["O", 0.5912, 0.5196, 0.3814], ["O", 0.5221, 0.0684, 0.1148], ["Mg", 0.1587, 0.2669, 0.3956], ["Ta", 0.7707, 0.2729, 0.9345], ["O", 0.5584, 0.2931, 0.452], ["O", 0.4491, 0.1879, 0.6256], ["O", 0.1579, 0.5317, 0.6282], ["O", 0.006, 0.5282, 0.1294], ["Ta", 0.5308, 0.7236, 0.8324], ["O", 0.1035, 0.9983, 0.0124], ["Ta", 0.6318, 0.3684, 0.3061], ["Ta", 0.5163, 0.661, 0.3416], ["Ta", 0.4699, 0.2294, 0.7955], ["Mg", 0.3856, 0.2627, 0.4836], ["O", 0.4188, 0.33, 0.9434], ["O", 0.8069, 0.3446, 0.7932], ["O", 0.2513, 0.3814, 0.4909], ["O", 0.173, 0.0352, 0.785], ["Mg", 0.1706, 0.281, 0.1125], ["O", 0.2941, 0.6987, 0.5838], ["O", 0.4848, 0.6722, 0.1868], ["Ta", 0.3232, 0.0501, 0.2564], ["Ta", 0.2981, 0.5413, 0.5168], ["O", 0.0911, 0.6682, 0.9106]]}, "structure_after_r2scan": {"lattice_angstrom": [[11.173, 0.133, 0.049], [0.133, 11.455, 0.089], [0.049, 0.089, 11.572]], "sites_fractional": [["Mg", 0.1841, 0.3438, 0.6411], ["O", 0.6002, 0.5625, 0.8267], ["O", 0.5208, 0.3273, 0.2141], ["Mg", 0.4963, 0.2503, 0.069], ["O", 0.1977, 0.1856, 0.5535], ["O", 0.7231, 0.4994, 0.6103], ["O", 0.7312, 0.9512, 0.0327], ["O", 0.0485, 0.7894, 0.1424], ["O", 0.3035, 0.9482, 0.5846], ["O", 0.5232, 0.6773, 0.6529], ["O", 0.8583, 0.6117, 0.282], ["O", 0.8261, 0.4081, 0.0192], ["O", 0.45, 0.7954, 0.4366], ["O", 0.657, 0.8171, 0.8226], ["Ta", 0.91, 0.1879, 0.2471], ["Mg", 0.0128, 0.2936, 0.8434], ["O", 0.1555, 0.2372, 0.935], ["O", 0.8701, 0.6838, 0.5391], ["Mg", 0.776, 0.81, 0.9506], ["Ta", 0.1596, 0.5233, 0.1965], ["O", 0.0141, 0.3114, 0.6729], ["Mg", 0.9217, 0.0243, 0.0152], ["Ta", 0.0682, 0.5948, 0.7569], ["O", 0.5709, 0.3469, 0.7175], ["O", 0.1155, 0.5816, 0.3552], ["O", 0.1775, 0.3735, 0.2545], ["O", 0.7892, 0.6634, 0.034], ["Ta", 0.0834, 0.8109, 0.9915], ["O", 0.9023, 0.1704, 0.9214], ["O", 0.0438, 0.9714, 0.5568], ["O", 0.9372, 0.4689, 0.4894], ["O", 0.3121, 0.185, 0.337], ["Ta", 0.1729, 0.0427, 0.6199], ["Ta", 0.576, 0.508, 0.6755], ["O", 0.6961, 0.482, 0.1955], ["Ta", 0.3726, 0.76, 0.0978], ["O", 0.4572, 0.0067, 0.362], ["O", 0.5535, 0.9009, 0.59], ["Ta", 0.4026, 0.8094, 0.6049], ["Mg", 0.0363, 0.9044, 0.2708], ["O", 0.4267, 0.4912, 0.5866], ["Mg", 0.6686, 0.9501, 0.7058], ["Ta", 0.875, 0.3991, 0.6282], ["Ta", 0.672, 0.0474, 0.1459], ["Ta", 0.9529, 0.622, 0.4073], ["O", 0.9365, 0.8718, 0.9318], ["Ta", 0.2862, 0.4308, 0.8931], ["O", 0.0096, 0.1887, 0.369], ["O", 0.3717, 0.5916, 0.3735], ["Ta", 0.587, 0.9263, 0.4237], ["Ta", 0.226, 0.091, 0.9381], ["Ta", 0.9472, 0.8269, 0.5754], ["Ta", 0.8317, 0.5404, 0.1222], ["O", 0.4941, 0.7367, 0.985], ["O", 0.9982, 0.261, 0.1384], ["O", 0.1206, 0.4436, 0.8361], ["O", 0.7784, 0.273, 0.5798], ["O", 0.1908, 0.9841, 0.2836], ["O", 0.6898, 0.9896, 0.2948], ["O", 0.6571, 0.7779, 0.3766], ["O", 0.665, 0.0635, 0.5018], ["O", 0.6105, 0.2321, 0.9261], ["O", 0.7544, 0.185, 0.109], ["O", 0.9222, 0.5374, 0.7305], ["O", 0.3532, 0.5657, 0.8495], ["O", 0.3855, 0.0977, 0.8701], ["O", 0.3166, 0.3212, 0.7566], ["Ta", 0.6288, 0.1965, 0.5824], ["O", 0.6211, 0.1181, 0.7343], ["O", 0.9221, 0.0287, 0.1952], ["O", 0.3864, 0.897, 0.1727], ["O", 0.0466, 0.7516, 0.6864], ["O", 0.23, 0.4407, 0.0517], ["O", 0.7744, 0.282, 0.3131], ["O", 0.9955, 0.7959, 0.4065], ["O", 0.8205, 0.9028, 0.6382], ["O", 0.4009, 0.8192, 0.771], ["O", 0.2687, 0.6452, 0.1584], ["O", 0.2791, 0.1346, 0.0977], ["O", 0.2593, 0.8183, 0.9864], ["O", 0.6034, 0.5221, 0.3962], ["O", 0.5122, 0.0908, 0.1346], ["Mg", 0.1593, 0.2657, 0.3891], ["Ta", 0.7737, 0.2771, 0.9378], ["O", 0.5583, 0.2909, 0.453], ["O", 0.449, 0.1904, 0.626], ["O", 0.159, 0.5285, 0.63], ["O", 0.0097, 0.5286, 0.1308], ["Ta", 0.5276, 0.7189, 0.8284], ["O", 0.1085, 0.9912, 0.9999], ["Ta", 0.6321, 0.3747, 0.3132], ["Ta", 0.5308, 0.6662, 0.3508], ["Ta", 0.4698, 0.2254, 0.7958], ["Mg", 0.3834, 0.252, 0.4774], ["O", 0.4153, 0.3236, 0.9391], ["O", 0.8171, 0.345, 0.7977], ["O", 0.2529, 0.3823, 0.481], ["O", 0.1634, 0.0577, 0.7799], ["Mg", 0.1682, 0.2823, 0.1086], ["O", 0.2859, 0.7004, 0.572], ["O", 0.5056, 0.6843, 0.1979], ["Ta", 0.3306, 0.0509, 0.2464], ["Ta", 0.2927, 0.5427, 0.5073], ["O", 0.0813, 0.6682, 0.9062]]}, "run_times": ["r²SCAN and HSE06 on the channel in our DFT code, 2 runs (3 to 12 atoms): 24 to 45 s each on 16 vCPUs (AMD EPYC, Intel Xeon).", "melt, quench and vibrations of the glass with PET-MAD, 6 runs (104 atoms): 2,149 to 2,491 s each on 4 vCPUs (AMD EPYC).", "r²SCAN relaxation of the glass in our DFT code, 6 runs (104 atoms): 191 to 600 s each on 16 vCPUs (AMD EPYC, Intel Xeon).", "levels of the glass in our DFT code, once with HSE06 and twice with dielectric-dependent PBE0, 6 runs (104 atoms): 211 to 455 s each on 16 vCPUs (AMD EPYC, Intel Xeon).", "melt and quench of the film with PET-MAD, 16 runs (134 atoms): 938 to 2,247 s each on 4 vCPUs (AMD EPYC, Intel Xeon).", "relaxation of the sheet on the film with PET-MAD and D3, 16 runs (170 atoms): 313 to 1,190 s each on 4 vCPUs (AMD EPYC, Intel Xeon).", "r²SCAN+rVV10 relaxation of the stack in our DFT code, 16 runs (170 atoms): 83 to 154 s each on 16 vCPUs (AMD EPYC)."]}